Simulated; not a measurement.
{"material": "amorphous Si₅₉B₃₁Ti₁₀ oxide", "nominal_atomic_percent": {"B": 10.9, "O": 64.85, "Si": 20.74, "Ti": 3.51}, "how_its_cells_were_made": "The learned potential PET-MAD-S 1.6 cooled 6 melts of about 100 atoms (starting temperature 4200 to 4500 K) at 120 K/ps, with its pressure corrected to DFT's, to 45% of their starting temperature, and then to 300 K in a few ps. VASP, in r²SCAN+rVV10 without spin, then relaxed each glass's atoms and volume at 0 K. Springs kept the hot anions from pairing. So fast a quench leaves more disorder than a real glass has, and the composition may really crystallise or unmix.", "cell": "Number 4 of 6. One cell's values scatter about the glass's.", "atoms_in_the_cell": {"B": 12, "O": 66, "Si": 21, "Ti": 3}, "structure": {"method": "A learned potential's quench, last relaxed in r²SCAN+rVV10 by our DFT code.", "cubic_cell_side_angstrom": 11.815, "positions_angstrom": {"B": [[6.18, 1.32, 9.37], [2.81, 3.02, 2.75], [3.18, 7.97, 11.41], [0.24, 5.38, 11.22], [5.83, 10.82, 9.1], [4.73, 7.37, 7.38], [8.19, 6.61, 10.78], [2.88, 10.94, 7.39], [0.58, 11.35, 7.65], [4.14, 2.64, 9.24], [0.63, 1.65, 6.47], [10.74, 6.09, 4.1]], "O": [[8.88, 1.82, 5.01], [4.05, 5.07, 0.72], [10.55, 8.25, 9.38], [2.59, 8.63, 10.42], [11.7, 10.53, 8.48], [11.43, 3.96, 2.12], [9.6, 6.21, 4.85], [5.02, 0.15, 3.94], [9.43, 1.61, 7.51], [6.63, 10.16, 5.35], [7.85, 8.85, 7.33], [11.18, 4.75, 10.39], [9.94, 0.54, 9.86], [11.4, 2.17, 5.78], [4.53, 2.29, 5.77], [8.64, 5.49, 10.18], [11.67, 5.12, 4.43], [1.91, 1.9, 6.08], [9.13, 6.24, 7.46], [1.25, 8.26, 8.26], [7.37, 7.8, 2.59], [8.45, 10.2, 10.09], [0.27, 9.03, 1.6], [8.15, 0.83, 2.75], [5.15, 6.16, 6.92], [3.6, 3.01, 10.43], [3.3, 10.03, 8.32], [10.95, 6.86, 2.99], [1.84, 3.49, 3.6], [5.06, 4.6, 4.76], [9.45, 3.93, 0.38], [10.25, 10.99, 2.23], [2.49, 2.84, 1.42], [4.83, 6.97, 2.31], [4.49, 7.5, 11.46], [2.56, 7.48, 0.78], [5.97, 7.08, 4.65], [7.12, 9.07, 0.29], [3.72, 7.41, 8.31], [7.38, 5.18, 5.81], [5.25, 8.54, 6.9], [8.65, 0.02, 0.31], [7.82, 7.68, 9.96], [9.53, 8.66, 1.3], [10.31, 1.7, 1.51], [9.34, 3.09, 9.67], [5.49, 0.17, 9.72], [9.63, 3.97, 6.34], [11.66, 6.43, 0.18], [5.51, 2.47, 9.16], [6.57, 2.61, 4.01], [1.49, 5.82, 2.45], [1.61, 10.83, 6.88], [3.7, 0.14, 7.03], [8.87, 3.38, 2.89], [0.32, 0.86, 7.58], [10.66, 8.57, 6.99], [7.52, 1.24, 9.26], [5.91, 9.62, 9.8], [8.11, 6.68, 0.32], [4.07, 2.78, 3.16], [5.32, 9.3, 3.31], [10.73, 10.4, 11.53], [1.53, 4.92, 11.25], [3.35, 2.48, 8.15], [6.18, 10.85, 7.79]], "Si": [[10.02, 3.27, 1.74], [6.51, 9.56, 6.86], [5.06, 3.0, 4.42], [9.48, 11.19, 10.87], [9.65, 4.31, 10.64], [8.07, 2.18, 3.67], [5.63, 10.6, 4.19], [8.06, 8.07, 1.17], [0.72, 4.57, 3.16], [10.71, 9.77, 1.23], [9.84, 2.39, 6.17], [9.34, 0.42, 1.73], [9.06, 1.63, 9.06], [4.03, 6.64, 0.99], [7.28, 9.16, 10.5], [11.58, 8.9, 8.31], [2.73, 8.58, 8.8], [3.38, 1.71, 6.72], [8.95, 5.4, 6.09], [5.89, 7.78, 3.22], [5.9, 5.73, 5.54]], "Ti": [[0.43, 7.17, 1.71], [9.27, 7.92, 8.01], [2.88, 3.87, 0.0]]}}, "density": {"method": "The volume that VASP's r²SCAN+rVV10 gave after the learned potential's quench.", "known_error": "It was 4% from the measured density (root mean square) in 45 oxide glasses and dense films.", "caution": "Some of these results are doubtful; see the notes after them.", "g_per_cm3": 1.93, "notes_on_the_results": {"caution": ["In this cell, 13% of the volume lies over 2.2 Å from any atom, where silica's cells have under 10%. Such holes can put the density, the conductivity and the dielectric constants far under a dense film's."]}}, "thermal_conductivity": {"method": "Calculated by the harmonic theory of Allen and Feldman, in r²SCAN+rVV10 without spin, by our plane-wave PAW DFT code. That relaxed the cell's atoms again at its volume, to 0.003 eV/Å, and found its force constants by perturbation theory, at 500 eV and Γ. They were interpolated to 4×4×4 wavevectors, with the long-ranged forces of the Born charges. A mode's diffusivity sums its couplings to the others by the heat flux, and we gave that sum's delta function a Gaussian's standard deviation of 1.6 meV, which is four spacings of the lower half of the modes. The modes have Bose–Einstein statistics, and the structure is frozen at every temperature. Anharmonicity, the long free paths of sound waves, any electrons' heat and a film's interfaces are left out.", "known_error": "It usually reads low, and it failed its check on films. For about 55 bulk oxide glasses at room temperature, it gave a median 0.8 of the measured value, and 0.65 to 1.1 for eight in ten. About a quarter of those were measured as diffusivities, which we multiplied by our own heat capacities. For 19 oxide and nitride films the median was 0.8 too, but that range was 0.5 to 1.6, and it predicted the changes between one laboratory's films no better than assuming none. In–Zn and In–Ga–Zn oxides read 0.45 to 0.75, and no oxide of Hf or Zr could be checked. Other temperatures are nearly unchecked, and the cold values can be much lower still, as Si₃N₄'s was at 100 K.", "at_300_k_w_per_m_k": 0.634, "along_x_y_and_z_at_300_k_w_per_m_k": [0.594, 0.654, 0.655], "by_temperature_w_per_m_k": {"100 K": 0.34, "150 K": 0.451, "200 K": 0.53, "250 K": 0.589, "300 K": 0.634, "400 K": 0.698, "500 K": 0.74, "600 K": 0.768}}, "dielectric_response": {"method": "Perturbation theory in r²SCAN+rVV10 by our DFT code, on a shifted 2×2×2 mesh, with the ions' part from the harmonic modes at Γ. One soft mode can dominate that part in a cell.", "known_error": "These weren't themselves checked against measurements. In 356 oxide cells both constants were a median 2% above those of a method in VASP, whose static constant erred by about 25% against measured oxides. That one was 1.6 to 1.8 times too high for five of nine films with much La or Zr, and only 0.4 to 0.6 of the four highest measured constants, those of Nb₂O₅, SrTa₂O₆, LaLuO₃ and a bismuth borate.", "electronic_dielectric_constant": 2.11, "static_dielectric_constant": 3.65, "mean_born_charges_e": {"B": 2.23, "O": -1.59, "Si": 3.21, "Ti": 3.57}}, "run_times": ["r²SCAN+rVV10 relaxation, perturbation theory with a field and Allen–Feldman sums in our DFT code (102 atoms): 1,244 s on 16 vCPUs (AMD EPYC)."]}